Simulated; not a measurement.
{"formula": "La2Rh3AgAs4", "space_group": "P-4m2", "property": "relaxed structure and formation energy", "method": {"name": "r²SCAN", "program": "dft", "known_error": "On compounds other than oxides and halides in our tests, it missed measured formation enthalpies by 0.06 eV per atom and volumes by 1.6% on average. Its competing phases and elements may have used any of our builds. Put on one zero, their energies agreed within 0.13 meV per atom in nine of ten, but about one magnetic run in fifty ended in another state."}, "notes": ["A learned potential took the relaxation's first steps, and DFT finished it. No distortion of lower symmetry was looked for, except any that an order of spins or orbitals brings, so the crystal may be unstable against one.", "The hull is built from a list of measured and predicted phases of these elements, in the same method. Most of those were relaxed by a learned potential and then loosely by DFT, which in a few left the potential's cell as it was.", "In our tests the cohesive energies of 22 transition metals missed by 0.4 eV per atom on average, and a compound carries its elements' errors in proportion.", "The states at the Fermi level are averaged over about 0.1 eV.", "A label such as Rh1 counts that element's sites, in the structure's order.", "The formation energy is relative to double hcp La, fcc Rh, fcc Ag and black As (not its usual form).", "Our list of phases has no other structure of this formula, so none was compared."], "values": {"formation_energy_eV_per_atom": -0.955, "energy_above_hull_meV_per_atom": 57, "cohesive_energy_eV_per_atom": 4.81, "band_gap_eV": 0.0, "states_at_fermi_level_per_eV_per_atom": 0.47, "unenhanced_sommerfeld_coefficient_mJ_per_K2_per_mol_of_atoms": 1.11, "density_g_per_cm3": 8.56, "volume_Å3_per_atom": 19.28, "magnetic_order": "none", "dimensions_of_bonding": 3, "is_polar": false, "nearest_neighbours_Å": {"Rh–As": 2.46, "Ag–As": 2.62, "La–As": 3.27}, "neighbours": {"La": "8 As (4 at 3.27 and 4 at 3.31 Å), 7 Rh (6 at 3.38 and 1 at 3.53 Å) and 2 Ag at 3.38 Å [1 more As at 3.99 Å]", "Rh1": "4 As at 2.62 Å, 4 Ag at 3.11 Å and 4 La at 3.38 Å [RhAs₄ tetrahedron, angles 107 to 114°]", "Rh2": "5 As at 2.46 Å and 5 La (4 at 3.38 and 1 at 3.53 Å) [distorted RhAs₅ square pyramid]", "Ag": "4 As at 2.62 Å, 4 Rh at 3.11 Å and 4 La at 3.38 Å [AgAs₄ tetrahedron, angles 107 to 114°]", "As1 and As2": "4 Rh at 2.46 Å and 4 La at 3.27 Å", "As3": "3 Rh (1 at 2.46 and 2 at 2.62 Å), 2 Ag at 2.62 Å and 4 La at 3.31 Å"}, "shortest_distances_of_other_pairs_Å": {"Rh–Rh": 3.82}, "lowest_mixture_of_other_formulas": [{"formula": "LaRh2As2", "space_group": "P4/nmm", "share_of_atoms": 0.667, "formation_energy_eV_per_atom": -1.066, "structure_is_from": "the Materials Project"}, {"formula": "LaAs", "space_group": "Fm-3m", "share_of_atoms": 0.133, "formation_energy_eV_per_atom": -1.838, "structure_is_from": "the Materials Project"}, {"formula": "RhAs2", "space_group": "P2_1/c", "share_of_atoms": 0.1, "formation_energy_eV_per_atom": -0.568, "structure_is_from": "the Materials Project"}, {"formula": "Ag", "share_of_atoms": 0.1}], "energy_above_that_mixture_meV_per_atom": 57}, "structure": {"cell": {"a": 4.395, "c": 9.979}, "sites": [["La", "2g", 0, 0.5, 0.257], ["Rh", "1a", 0, 0, 0], ["Rh", "2g", 0, 0.5, 0.611], ["Ag", "1b", 0.5, 0.5, 0], ["As", "1c", 0.5, 0.5, 0.5], ["As", "1d", 0, 0, 0.5], ["As", "2g", 0, 0.5, 0.8571]], "relaxed_in": "r²SCAN", "before_relaxation": {"source": "a calculated one from the Alexandria database", "space_group": "P-4m2", "cell": {"a": 4.412, "c": 10.06}, "sites": [["La", "2g", 0, 0.5, 0.2566], ["Rh", "1a", 0, 0, 0], ["Rh", "2g", 0, 0.5, 0.613], ["Ag", "1b", 0.5, 0.5, 0], ["As", "1c", 0.5, 0.5, 0.5], ["As", "1d", 0, 0, 0.5], ["As", "2g", 0, 0.5, 0.8569]]}}, "notes_on_the_results": {"notes": ["Through its 8 As, La shares faces with 4 La and 5 Rh, edges with 4 La, 2 Rh and 2 Ag, and corners with 4 La, 8 Rh and 4 Ag. Through its 4 As, Rh1 shares edges with 4 La and 4 Ag, and corners with 8 La and 8 Rh (Rh–As–Rh 114 to 123°). Through its 5 As, Rh2 shares faces with 5 La, edges with 4 Rh, and corners with 4 La, 6 Rh (Rh–As–Rh 123 to 126°) and 2 Ag. Through its 4 As, Ag shares edges with 4 La and 4 Rh, and corners with 8 La, 4 Rh and 4 Ag (Ag–As–Ag 114°).", "No lower state came from starting with parallel or opposed spins."]}, "run_times": {"relaxation_and_ground_state": ["The learned potential PET-MAD, first guess at the structure, which DFT may not use (10 atoms): 10 s on 4 vCPUs (AMD EPYC).", "r²SCAN single point, 9 runs (10 atoms): from 10 s (196 k-points, light settings) to 32 s (192 k-points, spin-polarised, light settings) on 4 vCPUs (AMD EPYC), summing to 2.9 min.", "r²SCAN single point, 3 runs (20 atoms, spin-polarised, light settings): from 18 s (100 k-points) to 32 s (128 k-points) on 16 vCPUs (AMD EPYC), summing to 70 s.", "r²SCAN relaxation (10 atoms, 196 k-points, 5 steps): 32 s on 4 vCPUs (AMD EPYC).", "r²SCAN single point with band energies (10 atoms, 256 k-points, bands at 126 k-points): 16 s on 16 vCPUs (AMD EPYC).", "Together these used 37 vCPU-minutes."]}}